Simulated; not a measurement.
{"series": "AlN with 4 B on cation sites and 4 X on cation sites, in a cell of 48 formula units, stress-free", "what_changes": "the element X", "about": "These values are gathered from the members' own records, and the series may have further members that aren't given here. A pair of members is compared in the methods that have both. The methods disagree on it if two put it in opposite orders, each by more than any stated margin, and it's otherwise too close to tell if one is within that margin. Signs are counted likewise. A percentage is null where the mean size is within the margin. Agreement between methods doesn't show that they're right.", "quantities": [{"quantity": "the rock salt phase's energy over the wurtzite phase's, in meV per formula unit", "methods_and_checks": ["DFT, from structures that the learned potential PET-MAD proposed. Each semilocal functional has its own relaxations, and any other method is a single point on those of r²SCAN+rVV10. Rock salt's cations are always quasi-random. The nearest checks against measurements follow, for r²SCAN+rVV10. The dopant's share past which rock salt is lower than wurtzite, against where it first appears in films: 33% off on 4 values (mark 25%). This missed our marks. It's 49% against 35 to 40% in AlScN, 37% against 58% in ZnMgO, and 19% against 30% in AlCrN."], "members": [{"member": "Y", "r²SCAN+rVV10": 336.8, "r²SCAN": 368.8, "PBEsol": 256.5, "LDA": 253.6, "HSE06": 330.2}, {"member": "La", "note": "Its own record lists a doubt. In r²SCAN, the rock salt phase distorted past our own limit of 0.40 Å rms.", "r²SCAN+rVV10": 425.2, "PBEsol": 334.0, "LDA": 333.0, "HSE06": 418.6}, {"member": "Lu", "r²SCAN+rVV10": 321.5, "r²SCAN": 355.0, "PBEsol": 246.4, "LDA": 239.9, "HSE06": 319.1}, {"member": "Gd", "r²SCAN+rVV10": 367.7, "r²SCAN": 398.9, "PBEsol": 285.0, "LDA": 283.5, "HSE06": 362.1}], "agreement": {"margin": 2.0, "all methods": {"on_each_member's_sign": {"agree": 4, "disagree": 0}, "on_each_pair's_order": {"agree": 6, "disagree": 0}}, "PBEsol against r²SCAN+rVV10": {"on_each_member's_sign": {"agree": 4, "disagree": 0}, "on_each_pair's_order": {"agree": 6, "disagree": 0}, "mean_difference": -82.3, "mean_absolute_difference_as_percent_of_the_mean_size": 22.7, "mean_absolute_difference_in_changes_between_members_as_percent_of_their_mean_size": 14.8}, "LDA against r²SCAN+rVV10": {"on_each_member's_sign": {"agree": 4, "disagree": 0}, "on_each_pair's_order": {"agree": 6, "disagree": 0}, "mean_difference": -85.3, "mean_absolute_difference_as_percent_of_the_mean_size": 23.5, "mean_absolute_difference_in_changes_between_members_as_percent_of_their_mean_size": 9.6}, "HSE06 against r²SCAN+rVV10": {"on_each_member's_sign": {"agree": 4, "disagree": 0}, "on_each_pair's_order": {"agree": 6, "disagree": 0}, "mean_difference": -5.3, "mean_absolute_difference_as_percent_of_the_mean_size": 1.5, "mean_absolute_difference_in_changes_between_members_as_percent_of_their_mean_size": 4.0}, "r²SCAN against r²SCAN+rVV10": {"on_each_member's_sign": {"agree": 3, "disagree": 0}, "on_each_pair's_order": {"agree": 3, "disagree": 0}, "mean_difference": 32.2, "mean_absolute_difference_as_percent_of_the_mean_size": 9.4, "mean_absolute_difference_in_changes_between_members_as_percent_of_their_mean_size": 5.0}}}, {"quantity": "the wurtzite phase's gap, in eV", "methods_and_checks": ["DFT, from structures that the learned potential PET-MAD proposed. Each semilocal functional has its own relaxations, and any other method is a single point on those of r²SCAN+rVV10. The gap counts a defect's level. The nearest checks against measurements follow. The HSE06 gap, against AlScN, AlBN, AlYN and ZnMgO films: 12% off on 13 values (mark 10%); the changes are 39% off; 7 of 8 go the right way. This missed our marks."], "members": [{"member": "Y", "r²SCAN+rVV10": 3.95, "r²SCAN": 3.97, "PBEsol": 3.29, "LDA": 3.39, "HSE06": 4.73}, {"member": "La", "r²SCAN+rVV10": 2.93, "r²SCAN": 2.96, "PBEsol": 2.36, "LDA": 2.46, "HSE06": 3.76}, {"member": "Lu", "r²SCAN+rVV10": 4.14, "r²SCAN": 4.15, "PBEsol": 3.48, "LDA": 3.72, "HSE06": 4.9}, {"member": "Gd", "r²SCAN+rVV10": 3.82, "r²SCAN": 3.85, "PBEsol": 3.17, "LDA": 3.26, "HSE06": 4.58}], "agreement": {"margin": 0.03, "all methods": {"on_each_member's_sign": {"agree": 4, "disagree": 0}, "on_each_pair's_order": {"agree": 6, "disagree": 0}}, "r²SCAN against r²SCAN+rVV10": {"on_each_member's_sign": {"agree": 4, "disagree": 0}, "on_each_pair's_order": {"agree": 6, "disagree": 0}, "mean_difference": 0.0225, "mean_absolute_difference_as_percent_of_the_mean_size": 0.6, "mean_absolute_difference_in_changes_between_members_as_percent_of_their_mean_size": 1.9}, "PBEsol against r²SCAN+rVV10": {"on_each_member's_sign": {"agree": 4, "disagree": 0}, "on_each_pair's_order": {"agree": 6, "disagree": 0}, "mean_difference": -0.635, "mean_absolute_difference_as_percent_of_the_mean_size": 17.1, "mean_absolute_difference_in_changes_between_members_as_percent_of_their_mean_size": 7.4}, "LDA against r²SCAN+rVV10": {"on_each_member's_sign": {"agree": 4, "disagree": 0}, "on_each_pair's_order": {"agree": 6, "disagree": 0}, "mean_difference": -0.502, "mean_absolute_difference_as_percent_of_the_mean_size": 13.5, "mean_absolute_difference_in_changes_between_members_as_percent_of_their_mean_size": 13.6}, "HSE06 against r²SCAN+rVV10": {"on_each_member's_sign": {"agree": 4, "disagree": 0}, "on_each_pair's_order": {"agree": 6, "disagree": 0}, "mean_difference": 0.783, "mean_absolute_difference_as_percent_of_the_mean_size": 21.1, "mean_absolute_difference_in_changes_between_members_as_percent_of_their_mean_size": 6.1}}}, {"quantity": "the barrier to uniform reversal by the layered hexagonal structure, in meV per formula unit", "methods_and_checks": ["DFT, from structures that the learned potential PET-MAD proposed. Each semilocal functional has its own relaxations, and any other method is a single point on those of r²SCAN+rVV10. A barrier is its top over the starting state, so it leaves out the larger climb from any lower structure on the way. Barriers have no measured values. The nearest checks against measurements follow, for r²SCAN+rVV10. The steepest slope of a uniform reversal's energy against its polarisation, in stress-free cells, against alloy films' coercive fields: 4.0 times as large on 9 values (mark 50%). This missed our marks. In clamped AlScN it's 6 times. Films switch by nuclei and moving walls. That slope's relative changes, against those of coercive fields: the changes are 39% off; 12 of 14 go the right way. This met our marks."], "members": [{"member": "Y", "r²SCAN+rVV10": 273.2, "r²SCAN": 280.5, "PBEsol": 236.2, "LDA": 239.4, "HSE06": 270.9}, {"member": "La", "r²SCAN+rVV10": 300.8, "r²SCAN": 305.4, "PBEsol": 259.3, "LDA": 263.3, "HSE06": 294.7}, {"member": "Lu", "r²SCAN+rVV10": 261.9, "r²SCAN": 269.0, "PBEsol": 230.4, "LDA": 231.1, "HSE06": 263.2}, {"member": "Gd", "r²SCAN+rVV10": 288.7, "r²SCAN": 295.7, "PBEsol": 250.1, "LDA": 253.7, "HSE06": 286.7}], "agreement": {"margin": 2.0, "all methods": {"on_each_member's_sign": {"agree": 4, "disagree": 0}, "on_each_pair's_order": {"agree": 6, "disagree": 0}}, "r²SCAN against r²SCAN+rVV10": {"on_each_member's_sign": {"agree": 4, "disagree": 0}, "on_each_pair's_order": {"agree": 6, "disagree": 0}, "mean_difference": 6.5, "mean_absolute_difference_as_percent_of_the_mean_size": 2.3, "mean_absolute_difference_in_changes_between_members_as_percent_of_their_mean_size": 6.2}, "PBEsol against r²SCAN+rVV10": {"on_each_member's_sign": {"agree": 4, "disagree": 0}, "on_each_pair's_order": {"agree": 6, "disagree": 0}, "mean_difference": -37.1, "mean_absolute_difference_as_percent_of_the_mean_size": 13.2, "mean_absolute_difference_in_changes_between_members_as_percent_of_their_mean_size": 23.9}, "LDA against r²SCAN+rVV10": {"on_each_member's_sign": {"agree": 4, "disagree": 0}, "on_each_pair's_order": {"agree": 6, "disagree": 0}, "mean_difference": -34.3, "mean_absolute_difference_as_percent_of_the_mean_size": 12.2, "mean_absolute_difference_in_changes_between_members_as_percent_of_their_mean_size": 16.1}, "HSE06 against r²SCAN+rVV10": {"on_each_member's_sign": {"agree": 4, "disagree": 0}, "on_each_pair's_order": {"agree": 6, "disagree": 0}, "mean_difference": -2.28, "mean_absolute_difference_as_percent_of_the_mean_size": 1.0, "mean_absolute_difference_in_changes_between_members_as_percent_of_their_mean_size": 17.0}}}, {"quantity": "the barrier on the lowest free path found, in meV per formula unit", "methods_and_checks": ["DFT, from structures that the learned potential PET-MAD proposed. Each semilocal functional has its own relaxations, and any other method is a single point on those of r²SCAN+rVV10. A barrier is its top over the starting state, so it leaves out the larger climb from any lower structure on the way. On a free path the rows of atoms needn't reverse in step, so its barrier depends on the cell's size. The main method is r²SCAN+rVV10. The other methods have only the saddle that is highest in the main one. Barriers have no measured values. The nearest checks against measurements follow, for r²SCAN+rVV10. The steepest slope of a uniform reversal's energy against its polarisation, in stress-free cells, against alloy films' coercive fields: 4.0 times as large on 9 values (mark 50%). This missed our marks. In clamped AlScN it's 6 times. Films switch by nuclei and moving walls. That slope's relative changes, against those of coercive fields: the changes are 39% off; 12 of 14 go the right way. This met our marks."], "members": [{"member": "Y", "r²SCAN+rVV10": 71.9, "r²SCAN": 69.5, "PBEsol": 68.3, "LDA": 72.6, "HSE06": 68.5}, {"member": "La", "r²SCAN+rVV10": 56.2, "r²SCAN": 53.5, "PBEsol": 52.0, "LDA": 53.7, "HSE06": 51.7}, {"member": "Lu", "r²SCAN+rVV10": 78.8, "r²SCAN": 74.2, "PBEsol": 77.7, "LDA": 81.6, "HSE06": 73.2}, {"member": "Gd", "r²SCAN+rVV10": 75.7, "r²SCAN": 73.2, "PBEsol": 71.6, "LDA": 75.8, "HSE06": 72.1}], "agreement": {"margin": 2.0, "all methods": {"on_each_member's_sign": {"agree": 4, "disagree": 0}, "on_each_pair's_order": {"agree": 5, "disagree": 0, "too_close_to_tell": 1}}, "r²SCAN against r²SCAN+rVV10": {"on_each_member's_sign": {"agree": 4, "disagree": 0}, "on_each_pair's_order": {"agree": 5, "disagree": 0, "too_close_to_tell": 1}, "mean_difference": -3.05, "mean_absolute_difference_as_percent_of_the_mean_size": 4.3, "mean_absolute_difference_in_changes_between_members_as_percent_of_their_mean_size": 9.5}, "PBEsol against r²SCAN+rVV10": {"on_each_member's_sign": {"agree": 4, "disagree": 0}, "on_each_pair's_order": {"agree": 6, "disagree": 0}, "mean_difference": -3.25, "mean_absolute_difference_as_percent_of_the_mean_size": 4.6, "mean_absolute_difference_in_changes_between_members_as_percent_of_their_mean_size": 13.7}, "LDA against r²SCAN+rVV10": {"on_each_member's_sign": {"agree": 4, "disagree": 0}, "on_each_pair's_order": {"agree": 6, "disagree": 0}, "mean_difference": 0.275, "mean_absolute_difference_as_percent_of_the_mean_size": 2.2, "mean_absolute_difference_in_changes_between_members_as_percent_of_their_mean_size": 23.0}, "HSE06 against r²SCAN+rVV10": {"on_each_member's_sign": {"agree": 4, "disagree": 0}, "on_each_pair's_order": {"agree": 5, "disagree": 0, "too_close_to_tell": 1}, "mean_difference": -4.28, "mean_absolute_difference_as_percent_of_the_mean_size": 6.1, "mean_absolute_difference_in_changes_between_members_as_percent_of_their_mean_size": 10.5}}}, {"quantity": "the polarisation that reverses by the layered hexagonal structure, in μC/cm²", "methods_and_checks": ["DFT, from structures that the learned potential PET-MAD proposed. Each semilocal functional has its own relaxations, and any other method is a single point on those of r²SCAN+rVV10. The nearest checks against measurements follow, for r²SCAN+rVV10. The polarisation, against the remanent one of AlScN, AlBN, AlYN, AlGdN, GaScN and ZnMgO films: 7% off on 15 values (mark 10%); the changes are 37% off; 6 of 6 go the right way. This met our marks."], "members": [{"member": "Y", "r²SCAN+rVV10": 131.2, "r²SCAN": 130.9, "PBEsol": 130.1, "LDA": 132.5}, {"member": "La", "r²SCAN+rVV10": 128.9, "r²SCAN": 128.5, "PBEsol": 127.8, "LDA": 129.9}, {"member": "Lu", "r²SCAN+rVV10": 132.5, "r²SCAN": 132.3, "PBEsol": 131.5, "LDA": 133.6}, {"member": "Gd", "r²SCAN+rVV10": 131.0, "r²SCAN": 130.7, "PBEsol": 130.0, "LDA": 132.5}], "agreement": {"margin": 0.3, "all methods": {"on_each_member's_sign": {"agree": 4, "disagree": 0}, "on_each_pair's_order": {"agree": 5, "disagree": 0, "too_close_to_tell": 1}}, "r²SCAN against r²SCAN+rVV10": {"on_each_member's_sign": {"agree": 4, "disagree": 0}, "on_each_pair's_order": {"agree": 5, "disagree": 0, "too_close_to_tell": 1}, "mean_difference": -0.3, "mean_absolute_difference_as_percent_of_the_mean_size": 0.2, "mean_absolute_difference_in_changes_between_members_as_percent_of_their_mean_size": 5.5}, "PBEsol against r²SCAN+rVV10": {"on_each_member's_sign": {"agree": 4, "disagree": 0}, "on_each_pair's_order": {"agree": 5, "disagree": 0, "too_close_to_tell": 1}, "mean_difference": -1.05, "mean_absolute_difference_as_percent_of_the_mean_size": 0.8, "mean_absolute_difference_in_changes_between_members_as_percent_of_their_mean_size": 3.6}, "LDA against r²SCAN+rVV10": {"on_each_member's_sign": {"agree": 4, "disagree": 0}, "on_each_pair's_order": {"agree": 5, "disagree": 0, "too_close_to_tell": 1}, "mean_difference": 1.23, "mean_absolute_difference_as_percent_of_the_mean_size": 0.9, "mean_absolute_difference_in_changes_between_members_as_percent_of_their_mean_size": 15.5}}}]}